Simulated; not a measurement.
{"formula": "RbBaAlH6", "space_group": "F-43m", "property": "refractive index and optical absorption", "method": {"name": "r²SCAN by independent particles, moved to HSE06's gap, without excitons, local fields, phonons or spin–orbit coupling", "program": "dft", "known_error": "In our tests on 54 crystals with direct gaps over 1.2 eV, it missed the refractive index measured below the gap by 3% on average, while Abbe numbers were about a quarter too high, and absorption near the edge was often only half the measured."}, "notes": ["The onsets share the error of HSE06's gap. In our tests on 150 semiconductors to which it gave 1 to 4 eV, HSE06 missed the measured gap by 0.3 eV on average, and was up to about 1 eV too narrow in ionic ones.", "The remaining notes are on the crystal's structure and ground state.", "The gap in r²SCAN is typically 20 to 30% too narrow, by our tests."], "structure": {"cell": {"a": 8.032}, "sites": [["Rb", "4a", 0, 0, 0], ["Ba", "4b", 0.5, 0.5, 0.5], ["Al", "4c", 0.25, 0.25, 0.25], ["H", "24g", 0.0322, 0.25, 0.25]], "relaxed_in": "r²SCAN", "starting_structure": "a calculated one, made by putting other elements into a structure from the Materials Project or the Crystallography Open Database and relaxing it with the learned potential PET-OMat"}, "values": {"refractive_index_at_long_wavelengths": 1.86, "electronic_permittivity": 3.46, "refractive_index_at_589_nm": 1.91, "abbe_number": 23, "onset_of_direct_absorption_at_1_per_μm_eV": 4.83, "onset_above_band_gap_eV": 0.88, "onset_of_direct_absorption_at_10_per_μm_eV": 5.07, "direct_absorption_at_589_nm_per_μm": 0, "efficiency_of_an_ideal_solar_cell_0.5_μm_thick_by_direct_absorption_percent": 0.0}, "ground_state": {"method": "r²SCAN", "program": "dft", "energy_above_hull_meV_per_atom": 0, "magnetic_order": "none"}, "notes_on_the_results": {"notes": ["Every transition is moved up by 0.49 eV, which makes the least direct gap 4.19 eV, as in HSE06. The band gap in HSE06 is 3.94 eV, and without phonons nothing is absorbed between the two.", "The transition across r²SCAN's least direct gap, at X, is forbidden or nearly so: its Kane energy 2|p|²/m is under 0.01 eV. The first transition at that point whose mean Kane energy is 1 eV or more lies 0.76 eV higher.", "Direct absorption that is under 1 per μm, but can still matter in a thick piece, begins at the least direct gap of 4.19 eV.", "Up to 11 eV, the mean ε₂, smoothed by 0.1 eV, has 5 peaks, of which the lowest in energy and the most prominent are 4.6 at 5.5 eV, 4.7 at 6.1 eV, 5.5 at 8.0 eV and 3.2 at 9.8 eV."]}, "run_times": {"this_property": ["HSE06 single point (9 atoms, 4×4×4 k-mesh): 8 s on 16 vCPUs (Intel Xeon).", "r²SCAN single point with independent-particle optics (9 atoms, 5×5×5 k-mesh, 48 bands, k·p interpolation between the k-points): 14 s on 4 vCPUs (AMD EPYC).", "r²SCAN single point with independent-particle optics (9 atoms, 5×5×5 k-mesh, 1 k-point for the optics, 22 empty bands): 5 s on 4 vCPUs (AMD EPYC).", "Together these used 3.4 vCPU-minutes."]}}